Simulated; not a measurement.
{"property": "core-level binding energies and their shifts (XPS)", "surface": "α-cristobalite SiO₂(101) with 4.9 single silanols per nm²", "species": "What this step leaves on the surface.", "step": "Ligand's removal by a hydrogen atom, on α-cristobalite SiO₂(101) with 4.9 single silanols per nm²: first Ta(NMe₂)₅ binds at O–H and loses NMe₂ as HNMe₂; and in this step an H atom takes the grafted group's NMe₂, as HNMe₂", "equation": "O–Ta(NMe₂)₄* + H → O–Ta(NMe₂)₃* + HNMe₂", "notation": "A star marks what is bound to the surface. The atoms before a grafted atom count the surface's hydrogens that its ligands have taken, and it may be bonded to more. NMe₂ is dimethylamido.", "molecules": ["Ta(NMe₂)₅, pentakis(dimethylamido)tantalum (PDMAT)", "H, hydrogen atom", "HNMe₂, dimethylamine"], "structure_from": "r²SCAN+rVV10 in our DFT code relaxed it, after a search with a learned potential. In that functional the step's energy is -0.91 eV, where a negative one is downhill. That doesn't show that the step occurs, and the product may have lower forms.", "series": ["Core levels after a step on several surfaces: first Ta(NMe₂)₅ binds at X–H and loses NMe₂ as HNMe₂; and in this step an H atom takes the grafted group's NMe₂, as HNMe₂, changing the surface", "Core levels after a step on α-cristobalite SiO₂(101) with 4.9 single silanols per nm²: first TaL₅ binds at O–H and loses L as HL; and in this step an H atom takes the grafted group's L, as HL, changing the ligand L", "Core levels after a step on α-cristobalite SiO₂(101) with 4.9 single silanols per nm²: first a precursor of Ta binds at O–H and loses NMe₂ as HNMe₂; and in this step an H atom takes the grafted group's NMe₂, as HNMe₂, changing the rest of the precursor"], "slab": "The slab was cut from the bulk crystal, with two sheets of tetrahedra. Its lowest layers are held at the bulk's places, and their cut bonds are capped with H. Its top was annealed with the learned potential PET-MAD-S 1.6, and r²SCAN+rVV10 then chose among several forms. Here its cell has 64 O, 32 Si, 33 H, Ta, 6 C and 3 N in all, on 1.63 nm², which makes 0.61 of the added species per nm².", "definition": "A binding energy is the energy that takes one electron out of that atom's core shell, with the other electrons relaxed and the nuclei held, as in the main line of an X-ray photoelectron spectrum (XPS). It counts from the clean face's vacuum level, with the substrate's own lines held where they are on the clean face, as spectra are aligned in practice. A measured spectrum counts from the sample's Fermi level, and so lies several eV lower, so it's the distances between the lines here, the substrate's included, that compare with one. A shift is this line less the other, so that a positive one is a higher binding energy. Its initial-state part is the change in the depth of the shell's Kohn–Sham level without a hole, and its final-state part is the rest, which is negative where the hole is better screened. Satellites, multiplets and vibrations are left out.", "method": "Plane-wave PAW DFT in VASP 6.6.1, in r²SCAN, HSE06 and PBEsol, all on that one structure, with a cutoff of 450 eV, real-space projectors, Gaussian smearing of 0.05 eV, the Γ point, and the Coulomb kernel cut off across the vacuum. The PAW files are O, Si_GW, H, Ta_pv, C and N_GW. Each energy is the difference of two self-consistent total energies, with and without the hole (ΔSCF). The hole is spherical and has no spin, and the rest of the core is frozen. The runs are spin-polarised, with the total moment held at 1 μB. The electron leaves the slab. Our own classical correction turns the thin slab, with a hole in every cell, into a thick solid with one hole. It treats the hole as a charge in a layered dielectric (after Komsa and Pasquarello, Phys. Rev. Lett. 110, 095505, 2013), whose permittivity is the slab's own answer to a field in r²SCAN. With a hole the bands' fillings are held, with few or no empty bands, so VASP's warnings of too few bands and of their order are expected. The energy is minimised until a step gains under 3 meV, or for at most 21 steps (twice, if those still gain over 30), in PBEsol from the ground state's orbitals, and then in each other functional from the last one's. That aims at the state which grows out of the ground state, though where the hole pulls an empty level down, electrons can drift into it. Charges are Bader's, from critic2, and count the hole's own. They're only a rough guide to a shift, since a hole makes its atom's basin swell, and the border between two atoms of one element moves easily. So a species' gain of Bader electrons overstates what the hole draws from the slab, most of all where its atom is bonded to the surface. A bond here is a distance within about 0.4 Å of the sum of two covalent radii.", "scale": "The calculation gives only differences, so each functional is made to match one measured line of each element, which no shift depends on: Ta 4f7/2 at 21.6 eV from the Fermi level in tantalum (as given by the X-Ray Data Booklet), with HSE06 made to match r²SCAN on TaCl5 gas instead; N 1s at 405.52 eV in NH3 gas (as given by Jana and Herbert, 2023); C 1s at 290.84 eV in CH4 gas (as given by Wang and Chong, 2025); O 1s at 539.9 eV in H2O gas (as given by Ozaki et al., 2016); Si 2p3/2 at 107.1 eV in SiH4 gas (our estimate from the 107.3 eV that Ozaki et al., 2016 give for Si 2p, which we take for the doublet's centre). ", "known_errors": "Our lab check was on OH, water and small molecules on oxides, half of them on TiO₂. r²SCAN missed 14 measured shifts between two lines of one element in one sample by 0.30 eV on average, or 11% of their mean size (HSE06 by 0.31 eV and PBEsol by 0.29 eV), and by 1.1 at most, and had the right sign in 14 of the 14 of 0.2 eV or more. It missed 4 distances between lines of unlike elements by 0.34 eV on average, or 0.16% (HSE06 by 0.26 eV and PBEsol by 0.53 eV), and by 0.5 at most. That met our own marks. It had no case like this one, with such a species on this sort of substrate, so these values' errors may be larger. A transition metal's own line in a compound is less sure: r²SCAN missed 6 measured shifts of Ti, Cr, Fe and Co between gases by 0.45 eV on average, or 18% (HSE06 by 0.30 eV). The scale of Ta is set in a metallic crystal, and carries over to other materials less well. On such scales r²SCAN's binding energies of gases were off from measurements by -0.1 to +0.1 eV for Sn, -1.2 to -0.3 eV for Ti, -1.1 to -0.3 eV for Cr, +0.3 to +0.4 eV for Fe and +0.2 to +0.9 eV for Co (at most 0.3%), and no other element was tested. A distance between such a line and another element's has that error too, and shifts between like compounds should be surer. On the molecules by which we chose the PAW files, r²SCAN's shifts differed on average from those of all-electron PySCF, whose whole core relaxes, by 0.19 eV for Ta (6%; 3 molecules; 0.07 eV in the final-state part alone), 0.04 eV for N (1%; 8 molecules; 0.02 eV in the final-state part alone), 0.05 eV for C (1%; 10 molecules; 0.03 eV in the final-state part alone), 0.03 eV for O (2%; 8 molecules; 0.05 eV in the final-state part alone) and 0.18 eV for Si (7%; 6 molecules; 0.11 eV in the final-state part alone). In tests on a few insulators and semiconductors, a line moved by 0.03 eV on average and 0.16 at most with the holes twice as far apart, at the same coverage (21 holes, in PBEsol); by 0.03 eV on average and 0.10 at most with a thicker slab (9 holes, in PBEsol); by 0.01 eV on average and 0.08 at most with a finer k-mesh (15 holes, in PBEsol); by 0.03 eV on average and 0.13 at most with a cutoff of 600 eV and exact projectors (9 holes, in r²SCAN). Between our thin slabs of one compound, the distance of the substrate's own lines from each other varies by up to about 0.4 eV (0.7 in SrTiO₃). No shift of a surface species from a free molecule was checked against measurements, and such a one also has the error of the face's vacuum level. The lines are for this coverage, and include the field of the species in the other cells. In three PBEsol tests outside metals, a quarter of the coverage moved a line by 0.14 to 0.37 eV, or 14 to 27% of the species' change to the vacuum level. A line also depends on its structure: bonds 0.02 Å shorter moved one molecule's Hf 4f by 0.22 eV.", "doubts_on_the_structure": ["Each line's atom is described by its bonds in the structure that was used."], "substrate": {"about": "Its own lines are of a hole on one atom near the clean slab's middle, which is only 4 Å under its outermost atoms, moved by their initial-state shifts to the mean of that element's atoms there.", "binding_energy_eV": {"Si 2p3/2": {"r²SCAN": 108.64, "HSE06": 108.69, "PBEsol": 108.4}, "O 1s": {"r²SCAN": 537.97, "HSE06": 537.95, "PBEsol": 537.94}}, "electronic_permittivity_in_the_slab's_middle_in_r²SCAN": 2.2, "change_of_the_vacuum_level_from_the_clean_face's_in_r²SCAN_eV": -0.77}, "lines": [{"line": "Ta 4f7/2", "atom": "Ta1", "which_is": "Ta in C6H18N3Ta, bonded to 3 N, and to O of the surface", "atoms_like_it_with_itself": 1, "bond_lengths_ang": {"N": [1.97, 1.97, 2.04], "surface O": [1.93]}, "height_over_the_clean_face's_outermost_heavy_atom_ang": 1.8, "doubt": "The atom has a moment, so its measured line is split by the hole's spin, and this is only about the mean of those parts.", "binding_energy_eV": {"r²SCAN": 29.7, "HSE06": 29.57, "PBEsol": 29.36}, "shifts": [{"from": "free Ta(NMe2)5's Ta bonded to 5 N", "eV": {"r²SCAN": 0.33, "HSE06": 0.23, "PBEsol": 0.47}, "initial-state_part_in_r²SCAN_eV": 0.42, "final-state_part_in_r²SCAN_eV": -0.09}], "in_r²SCAN": {"bader_charge_without_and_with_the_hole_e": [2.23, 2.12], "species'_gain_of_bader_electrons_with_the_hole": 0.22, "moment_without_and_with_the_hole_muB": [0.67, 0.81], "correction_for_the_hole's_images_already_included_eV": 2.3}}, {"line": "N 1s", "atom": "N2", "which_is": "N in C6H18N3Ta, bonded to 2 C and Ta", "atoms_like_it_with_itself": 3, "bond_lengths_ang": {"C": [1.45, 1.45], "Ta": [1.97]}, "height_over_the_clean_face's_outermost_heavy_atom_ang": 3.2, "binding_energy_eV": {"r²SCAN": 403.72, "HSE06": 403.79, "PBEsol": 403.93}, "shifts": [{"from": "free Ta(NMe2)5's N bonded to 2 C and Ta (the mean of 5 such atoms, at 402.88 eV in r²SCAN, which lie from 402.74 to 403.32)", "eV": {"r²SCAN": 0.84, "HSE06": 0.85, "PBEsol": 0.87}, "initial-state_part_in_r²SCAN_eV": 1.22, "final-state_part_in_r²SCAN_eV": -0.38}], "in_r²SCAN": {"bader_charge_without_and_with_the_hole_e": [-1.25, -1.19], "species'_gain_of_bader_electrons_with_the_hole": 0.12, "range_of_the_like_atoms'_initial-state_shifts_from_this_one_eV": [-0.13, 0.12], "correction_for_the_hole's_images_already_included_eV": 2.36}}, {"line": "C 1s", "atom": "C3", "which_is": "C in C6H18N3Ta, bonded to 3 H and N", "atoms_like_it_with_itself": 6, "bond_lengths_ang": {"H": [1.09, 1.1, 1.1], "N": [1.46]}, "height_over_the_clean_face's_outermost_heavy_atom_ang": 2.7, "binding_energy_eV": {"r²SCAN": 291.07, "HSE06": 291.1, "PBEsol": 291.03}, "shifts": [{"from": "free Ta(NMe2)5's C bonded to 3 H and N", "eV": {"r²SCAN": 0.4, "HSE06": 0.41, "PBEsol": 0.39}, "initial-state_part_in_r²SCAN_eV": 0.87, "final-state_part_in_r²SCAN_eV": -0.47}], "in_r²SCAN": {"bader_charge_without_and_with_the_hole_e": [0.41, -0.75], "species'_gain_of_bader_electrons_with_the_hole": 0.09, "range_of_the_like_atoms'_initial-state_shifts_from_this_one_eV": [-0.05, 0.16], "correction_for_the_hole's_images_already_included_eV": 2.33}}, {"line": "O 1s", "atom": "O4", "which_is": "surface O bonded to Si, and to Ta of the species", "atoms_like_it_with_itself": 1, "bond_lengths_ang": {"Si": [1.6], "species Ta": [1.93]}, "height_over_the_clean_face's_outermost_heavy_atom_ang": 0.0, "binding_energy_eV": {"r²SCAN": 536.68, "HSE06": 536.67, "PBEsol": 536.74}, "shifts": [{"from": "the substrate's own line", "eV": {"r²SCAN": -1.29, "HSE06": -1.28, "PBEsol": -1.2}, "initial-state_part_in_r²SCAN_eV": -0.51, "final-state_part_in_r²SCAN_eV": -0.78}], "in_r²SCAN": {"bader_charge_without_and_with_the_hole_e": [-1.46, -0.84], "correction_for_the_hole's_images_already_included_eV": 2.17}}], "agreement_of_the_functionals": {"shifts_whose_sign_they_agree_on": 4, "shifts_whose_sign_they_disagree_on": 0, "their_mean_span": "0.09 eV, or 13% of the shifts' mean size"}, "clean_face's_top_atoms'_binding_energies_in_r²SCAN_eV": ["O bonded to H and Si, 0.3 Å deep: 538.52", "O bonded to 2 Si, 1.3 Å deep: 538.13", "O bonded to 2 Si, 1.9 Å deep: 538.04", "O bonded to 2 Si, 2.9 Å deep: 537.98"], "structure": {"about": "In Å, with z along the outward normal. The atoms with lines are numbered, and the rest of the species and the slab's nearest atoms follow.", "cell_ang": [[12.857, 0.0, 0.0], [-2.052, 12.692, 0.0], [0.0, 0.0, 24.0]], "atoms": ["Ta1 0.00 0.00 0.00", "N2 -0.13 1.38 1.40", "C3 2.83 -0.17 0.82", "O4 0.43 0.31 -1.86", "C -2.96 -0.17 0.86", "N -1.91 -0.72 0.01", "C -2.12 -2.15 -0.22", "H -3.94 -0.34 0.41", "H -2.83 0.91 0.99", "H -2.95 -0.64 1.85", "H -1.33 -2.57 -0.85", "H -3.08 -2.32 -0.73", "H -2.15 -2.71 0.73", "C -0.44 2.77 1.11", "C 0.03 1.14 2.82", "H -0.55 2.92 0.03", "H 0.36 3.44 1.47", "H -1.38 3.08 1.59", "H -0.89 1.36 3.37", "H 0.31 0.11 3.01", "H 0.82 1.79 3.24", "N 1.59 -0.93 0.69", "C 1.76 -2.33 1.02", "H 2.68 0.87 0.53", "H 3.19 -0.18 1.86", "H 3.62 -0.59 0.19", "H 2.55 -2.78 0.42", "H 2.03 -2.45 2.08", "H 0.83 -2.87 0.83", "Si 0.63 1.08 -3.24", "H -2.56 -0.11 -1.45", "H 1.59 -2.89 -1.80", "O 0.70 -3.15 -2.07", "O 0.87 0.00 -4.43", "O -0.72 1.91 -3.60", "O 1.87 2.12 -3.15", "O 4.02 -2.85 -1.83", "O -3.10 0.26 -2.22", "H 4.28 -3.78 -1.76", "O -2.39 -1.92 -3.64", "O -3.56 -4.27 -3.14", "H -3.21 2.44 -1.87", "O -1.04 -4.10 -3.82", "Si -3.22 -0.53 -3.62", "O 3.02 -1.24 -3.59", "O -3.42 3.39 -1.86", "Si 0.51 -3.74 -3.58", "Si 1.85 -1.25 -4.71", "Si -2.50 -3.47 -4.07"]}, "run_times": ["the ground state of a slab in VASP, in PBEsol and then r²SCAN and then HSE06, with its answer to a field (139 atoms): 3,364 s on 16 vCPUs (AMD EPYC).", "a core hole of a slab in VASP, in PBEsol and then r²SCAN and then HSE06, 4 runs (139 atoms): 1,644 to 2,088 s each on 16 vCPUs (AMD EPYC, Intel Xeon)."]}